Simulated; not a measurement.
{"formula": "CeCoIn5", "space_group": "P4/mmm", "property": "magnetic moments under pressure", "method": {"name": "r²SCAN, from cells of slightly less and more volume with the shape and atoms relaxed, at 0 K", "program": "dft", "known_error": "In our tests of r²SCAN on three strongly magnetic metals, the net moment's fall with pressure was within 12% of the measured one in two of them, but three times too small in YFe₂, and in 29 crystals whose d ln m/d ln V was 1 or more, another meta-GGA found no magnetic order in half, and typically differed by a factor of two in the rest."}, "notes": ["The remaining notes are on the crystal's structure and ground state.", "r²SCAN leaves the 4f electron of trivalent Ce at the Fermi level, which can make an insulator a metal. A partly filled 4f shell has several states in r²SCAN, and a calculation can end in one that is up to 0.1 eV per atom above the lowest.", "r²SCAN can give a metal moments that are too large, or that the real one lacks, and can choose the wrong order."], "values": {"log_moment_slope_with_log_volume": 2.86, "hydrostatic_bulk_modulus_GPa": 65.3}, "measured": ["The measured bulk modulus is 78.2 GPa, at 295 K, by high-pressure x-ray diffraction, on a powder (Kumar et al., arXiv:cond-mat/0405043, 2004).", "A bulk modulus that is fitted to volumes under pressure depends on how fast the fit lets it rise with pressure, and can be off by several per cent. At room temperature it also tends to lie below its value at 0 K.", "Measured: bulk modulus 78.2 GPa (tetragonal HoCoGa5 type, powder, 295 K, high-pressure x-ray diffraction)."], "structure": {"cell": {"a": 4.635, "c": 7.492}, "sites": [["Ce", "1a", 0, 0, 0], ["Co", "1b", 0, 0, 0.5], ["In", "1c", 0.5, 0.5, 0], ["In", "4i", 0, 0.5, 0.3089]], "relaxed_in": "r²SCAN", "starting_structure": "a measured one from the Crystallography Open Database"}, "ground_state": {"method": "r²SCAN", "program": "dft", "energy_above_hull_meV_per_atom": 0, "magnetic_order": "antiferromagnetic"}, "notes_on_the_results": {"notes": ["With 2% less and more volume (steps of 0.02 in ln V), and the shape and atoms relaxed, in the same magnetic order, the pressure changes by +1.37 and −1.24 GPa, which is a bulk modulus of 65.3 GPa. Each 1% of volume changes a by 0.37% and c by 0.26%.", "The integral of the spin density's size, which is 0.37 μB per atom, changes by −6.03% when squeezed and by +5.41% when stretched, so d ln m/d ln V is 2.86."]}, "run_times": {"this_property": ["r²SCAN relaxation in a fixed cell, 5 runs (14 atoms, 288 k-points, spin-polarised): from 47 s (1 step) to 1.9 min (3 steps) on 16 vCPUs, summing to 6.3 min."]}}